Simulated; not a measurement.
{"formula": "CaPtSb", "space_group": "P-6m2", "property": "relaxed structure and formation energy", "method": {"name": "r²SCAN", "program": "our DFT code", "known_error": "On compounds other than oxides and halides in our tests, it missed measured formation enthalpies by 0.06 eV per atom and volumes by 1.6% on average. Its competing phases and elements may have used any of our builds. Put on one zero, their energies agreed within 0.13 meV per atom in nine of ten, but about one magnetic run in fifty ended in another state."}, "notes": ["A learned potential took the relaxation's first steps, and DFT finished it. No distortion of lower symmetry was looked for, except any that an order of spins or orbitals brings, so the crystal may be unstable against one.", "The values with spin–orbit coupling rest on a further run, with no atom moved. All the others leave it out. In our tests on six compounds, our DFT code and VASP differed by 0.01 eV per atom on average in the coupling's effect on the formation energy.", "The hull is built from a list of measured and predicted phases of these elements, in the same method. Most of those were relaxed by a learned potential and then loosely by DFT, which in a few left the potential's cell as it was.", "In our tests the cohesive energies of 22 transition metals missed by 0.4 eV per atom on average, and a compound carries its elements' errors in proportion.", "The states at the Fermi level are averaged over about 0.1 eV.", "The formation energy is relative to fcc Ca, fcc Pt and rhombohedral Sb."], "values": {"formation_energy_eV_per_atom": -1.035, "energy_above_hull_meV_per_atom": 51, "cohesive_energy_eV_per_atom": 4.47, "band_gap_eV": 0.0, "states_at_fermi_level_per_eV_per_atom": 0.38, "unenhanced_sommerfeld_coefficient_mJ_per_K2_per_mol_of_atoms": 0.91, "density_g_per_cm3": 8.2, "volume_Å3_per_atom": 24.09, "magnetic_order": "none", "formation_energy_with_spin_orbit_eV_per_atom": -1.006, "band_gap_with_spin_orbit_eV": 0.0, "states_at_fermi_level_with_spin_orbit_per_eV_per_atom": 0.4, "dimensions_of_bonding": 3, "is_polar": false, "nearest_neighbours_Å": {"Pt–Sb": 2.6, "Ca–Sb": 3.32}, "neighbours": {"Ca": "6 Sb at 3.32 Å and 6 Pt at 3.32 Å", "Pt": "3 Sb at 2.60 Å and 6 Ca at 3.32 Å", "Sb": "3 Pt at 2.60 Å and 6 Ca at 3.32 Å"}, "lowest_mixture_of_other_formulas": [{"formula": "Ca3Pt2Sb3", "space_group": "Cmcm", "share_of_atoms": 0.727, "formation_energy_eV_per_atom": -1.064, "structure_is_from": "Alexandria"}, {"formula": "CaPt2", "space_group": "Fd-3m", "share_of_atoms": 0.182, "formation_energy_eV_per_atom": -1.024, "structure_is_from": "the Materials Project"}, {"formula": "PtSb2", "space_group": "Pa-3", "share_of_atoms": 0.091, "formation_energy_eV_per_atom": -0.53, "structure_is_from": "the Materials Project"}], "energy_above_that_mixture_meV_per_atom": -26}, "structure": {"cell": {"a": 4.507, "c": 4.109}, "sites": [["Ca", "1a", 0, 0, 0], ["Pt", "1d", "1/3", "2/3", 0.5], ["Sb", "1f", "2/3", "1/3", 0.5]], "relaxed_in": "r²SCAN", "before_relaxation": {"source": "a calculated one from the Alexandria database", "space_group": "P-6m2", "cell": {"a": 4.588, "c": 3.921}, "sites": [["Ca", "1a", 0, 0, 0], ["Pt", "1d", "1/3", "2/3", 0.5], ["Sb", "1f", "2/3", "1/3", 0.5]]}}, "notes_on_the_results": {"notes": ["The crystal lies 51 meV per atom above another structure of this formula, one from the Materials Project in space group Pnma. That structure has a formation energy of −1.086 eV per atom and 22.4 Å³ per atom, and is listed with 12 atoms in its primitive cell. On its own mesh of k-points, that structure's gap is zero in r²SCAN. The Materials Project or the COD lists a sample in that space group.", "The relaxed crystal is itself among the listed phases, one built by analogy with a form of SrPtSb.", "No lower state came from starting with parallel spins."]}, "run_times": {"relaxation_and_ground_state": ["The learned potential PET-MAD, first guess at the structure, which DFT may not use (3 atoms): 10 s on 4 vCPUs (AMD EPYC).", "Our DFT code, r²SCAN single point, 4 runs (3 atoms): from 5 s (576 k-points, light settings) to 8 s (576 k-points, spin-polarised, light settings) on 4 vCPUs (Intel Xeon), summing to 28 s.", "Our DFT code, r²SCAN relaxation (3 atoms, 640 k-points, 8 steps): 16 s on 4 vCPUs (Intel Xeon).", "Our DFT code, r²SCAN relaxation (3 atoms, 3,600 k-points, 7 steps): 23 s on 16 vCPUs (Intel Xeon).", "Our DFT code, r²SCAN single point with band energies (3 atoms, 810 k-points, bands at 255 k-points): 10 s on 4 vCPUs (Intel Xeon).", "Our DFT code, r²SCAN single point with density of states (3 atoms, 2,366 k-points): 17 s on 4 vCPUs (Intel Xeon).", "Our DFT code, r²SCAN+SOC single point with density of states (3 atoms, 2,366 k-points): 25 s on 16 vCPUs (Intel Xeon).", "Together these used 18 vCPU-minutes."]}}